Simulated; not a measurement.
{"formula": "C14H13N5OZn", "space_group": "P-1", "property": "effective masses", "method": {"name": "r²SCAN+rVV10 without spin–orbit coupling or phonons, as the bare bands' conductivity masses, averaged over each edge's carriers at 300 K", "program": "The DFT code and BoltzTraP2 26.3.1", "known_error": "We have no test on bands as narrow as its holes', whose masses depend strongly on the functional, and whose real carriers often hop as small polarons, while in our tests the electrons' masses of 12 semiconductors were 8% off HSE06's."}, "notes": ["A carrier's mass is the harmonic mean over directions.", "The distance to the next band is the least at one k-point, among the states within 0.1 eV of the edge.", "Values are capped at 50 mₑ. A heavier mass is only rough, and the interpolation's noise can make it far too light.", "Coordinates of k are in the reciprocal axes of the conventional cell.", "The remaining notes are on the crystal's structure and ground state.", "r²SCAN makes azides too stable beside N₂. So an azide can seem stable though the real one would release energy by giving off N₂.", "The gap in r²SCAN+rVV10 is typically 20 to 30% too narrow, by our tests."], "structure": {"cell": {"a": 6.044, "b": 10.413, "c": 11.253, "alpha": 67.3, "beta": 87.41, "gamma": 79.67}, "sites": [["Zn", "2i", 0.2431, 0.0493, 0.0248], ["C", "2i", 0.0164, 0.9541, 0.7317], ["C", "2i", 0.0538, 0.3045, 0.2496], ["C", "2i", 0.0652, 0.773, 0.6476], ["C", "2i", 0.1022, 0.9043, 0.6385], ["C", "2i", 0.1331, 0.2477, 0.1589], ["C", "2i", 0.2738, 0.3252, 0.049], ["C", "2i", 0.3038, 0.3358, 0.8368], ["C", "2i", 0.307, 0.3853, 0.6077], ["C", "2i", 0.3401, 0.2843, 0.7344], ["C", "2i", 0.3462, 0.3489, 0.502], ["C", "2i", 0.4171, 0.1389, 0.7567], ["C", "2i", 0.4281, 0.2072, 0.5234], ["C", "2i", 0.4662, 0.1054, 0.6471], ["C", "2i", 0.4946, 0.679, 0.8977], ["O", "2i", 0.4421, 0.0379, 0.8726], ["N", "2i", 0.0946, 0.8701, 0.0876], ["N", "2i", 0.0986, 0.1207, 0.1692], ["N", "2i", 0.1592, 0.7454, 0.1348], ["N", "2i", 0.2109, 0.6239, 0.1796], ["N", "2i", 0.3012, 0.2578, 0.9569], ["H", "2i", 0.0388, 0.056, 0.7293], ["H", "2i", 0.0884, 0.407, 0.2389], ["H", "2i", 0.1278, 0.7325, 0.5746], ["H", "2i", 0.1941, 0.9682, 0.56], ["H", "2i", 0.1894, 0.4361, 0.0034], ["H", "2i", 0.2489, 0.4951, 0.5938], ["H", "2i", 0.2793, 0.4511, 0.8064], ["H", "2i", 0.3171, 0.4289, 0.4053], ["H", "2i", 0.3934, 0.6215, 0.9763], ["H", "2i", 0.4094, 0.7886, 0.8537], ["H", "2i", 0.4611, 0.1766, 0.4415], ["H", "2i", 0.4712, 1.0046, 0.3367], ["H", "2i", 0.4869, 0.3692, 0.1737]], "relaxed_in": "r²SCAN+rVV10", "starting_structure": "a measured one from the Crystallography Open Database"}, "values": {"electron_mass_mₑ": 2.8, "electron_masses_by_direction_mₑ": {"at 10° from [10−1]": 1.5, "at 13° from the normal to the ac plane": 3.5, "at 22° from the normal to the bc plane": 11}, "electron_density_of_states_mass_mₑ": 3.4, "effective_density_of_conduction_states_at_300_K_per_cm3": 1.5e+20, "conduction_bottom_at": "zone-boundary point k = (0, 0.5, 0)", "distance_to_the_next_conduction_band_eV": 0.11, "hole_mass_mₑ": 5.5, "hole_masses_by_direction_mₑ": {"at 4° from [1−11]": 2.3, "at 25° from a": 9.4, "at 9° from [011]": "over 50"}, "hole_density_of_states_mass_mₑ": 8.4, "effective_density_of_valence_states_at_300_K_per_cm3": 6.1e+20, "valence_top_at": "near k = (0.15, −0.08, 0.22)", "distance_to_the_next_valence_band_eV": 0.04}, "ground_state": {"method": "r²SCAN+rVV10", "program": "dft", "energy_above_hull_meV_per_atom": 234, "magnetic_order": "none"}, "notes_on_the_results": {"notes": ["The valence band comes within 0.02 eV of its top at the zone-boundary point k = (0, 0.5, 0) too.", "Holes, whose edge lies at a point near k = (0.15, −0.08, 0.22): 2.32 mₑ at 4° from [1−11], 9.36 at 25° from a and 170 at 9° from [011], with a harmonic mean of 5.51. Their band comes within 0.02 eV of that edge at the zone-boundary point k = (0, 0.5, 0), where the gap counts as direct. Their density-of-states mass, with all bands and valleys, is 8.36 mₑ. At the edge's own wavevector, the next band lies 0.27 eV lower. Among the states within 0.1 eV of the edge, that vertical distance falls to about 0.04 eV.", "The remaining notes are on the crystal's structure and ground state.", "Its volume ends 5% smaller than in the measured structure from which it began. The calculation leaves out thermal and zero-point expansion."]}, "run_times": {"this_property": ["r²SCAN+rVV10 single point with band energies, 6 runs (68 atoms, 16 k-points): from 11 s (bands at 1 k-point) to 74 s (bands at 300 k-points) on 16 vCPUs (AMD EPYC), summing to 5.2 min.", "BoltzTraP2, band interpolation and Boltzmann transport (68 atoms, 7 bands, 591 irreducible k-points): 5 s on 4 vCPUs (Intel Xeon).", "Together these used 84 vCPU-minutes."]}}